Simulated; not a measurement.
{"formula": "MgVO3", "space_group": "Cmcm", "property": "thermal expansion", "method": {"name": "the quasi-harmonic approximation to first order (Grüneisen's relation), by finite displacements in r²SCAN+U", "program": "The DFT code for the forces and stresses, with our own scripts for the phonons and their sums", "known_error": "In our test of r²SCAN on 31 insulators without moments, mostly simple and all bonded in three dimensions, the mean coefficient near 300 K was typically 9% from the measured one, and nine in ten were within 20%, while the seven whose axes were compared, all uniaxial, were typically 1 × 10⁻⁶/K off along an axis and 4 at worst, which a crystal that expands more may exceed."}, "notes": ["The phonons are frozen waves at 4 special wavevectors, in supercells of up to 40 atoms, with the crystal pulled and pushed by up to 0.8%.", "The modes and the stiffness are kept as at 0 K, so above 300 K a real crystal's coefficient usually rises further than these do.", "The full quasi-harmonic approximation, which lets the crystal soften as it swells and here, as a simplification, takes each frequency as a straight line in the strain, tends to overshoot in insulators.", "The listed modes are at the volume of 0 K, and their Grüneisen parameters are for pressure from all sides. A single mode's is less sure than a group's, above all at a low frequency.", "Left out are defects, melting and other changes of phase, and any anharmonicity beyond the modes' shift with strain.", "The spins are held in their order of 0 K at every temperature, so the change of volume as that order is lost, as in Invar, is left out too, as is their heat capacity.", "Heat's excitation of an ion's low-lying d or f levels isn't calculated, so where such levels are unequally filled the axes can be far off.", "A mean coefficient is over the directions, and at one temperature unless a range is named. The bulk moduli are Reuss's bound. Those at 0 and 300 K are the static lattice's at those temperatures' volumes, so they have only the softening that comes from swelling. The modes are grouped by frequency, and their Grüneisen parameters are weighted by heat capacity. Those, the thermal pressures and any compliances are at the volume of 0 K with zero-point motion, and the mean coefficient is the thermal pressure over three times the modulus there.", "Wavevectors q are in the reciprocal axes of the conventional cell.", "The remaining notes are on the crystal's structure and ground state.", "r²SCAN+U can choose the wrong magnetic order, or give one to a crystal that really has none.", "A U can give moments to a compound with one d electron that really has none, as it does the metal SrVO₃, and VO₂, whose ions really pair."], "caution": "The crystal's structure or ground state is in some doubt; see the notes after the results.", "structure": {"cell": {"a": 5.258, "b": 10.104, "c": 5.229}, "sites": [["Mg", "4c", 0, 0.0743, 0.25], ["V", "4c", 0, 0.4294, 0.25], ["O", "4c", 0, 0.2663, 0.25], ["O", "8e", 0.2623, 0, 0]], "relaxed_in": "r²SCAN+U (U = 1 eV on V)", "starting_structure": "a measured one from the Crystallography Open Database"}, "values": {"mean_linear_expansion_at_300_K_1e-6_per_K": 1.7, "expansion_by_axis_at_300_K_1e-6_per_K": {"a": 4.7, "b": -2.8, "c": 3.3}, "thermal_pressure_by_axis_at_300_K_MPa_per_K": {"a": 0.96, "b": 0.09, "c": 0.73}, "compliances_at_0_K_per_TPa": {"S11": 5.05, "S22": 7.0, "S33": 4.81, "S12": -2.02, "S13": -0.02, "S23": -2.09}, "mean_linear_expansion_by_temperature_1e-6_per_K": {"100 K": -1.9, "200 K": 0.1, "300 K": 1.7, "400 K": 2.6, "500 K": 3.2, "700 K": 3.7, "1000 K": 4.1, "1300 K": 4.2}, "mean_linear_expansion_from_300_to_1000_K_1e-6_per_K": 3.4, "fully_quasi_harmonic_expansion_at_300_K_1e-6_per_K": 1.7, "mean_gruneisen_parameter_at_300_K": 0.28, "mean_frequency_by_third_of_the_modes_cm-1": {"lowest": 182, "middle": 381, "highest": 674}, "gruneisen_parameter_by_third_of_the_modes": {"lowest": -1.1, "middle": 1.3, "highest": 1.4}, "part_of_mean_expansion_by_third_of_the_modes_1e-6_per_K": {"lowest": -2.9, "middle": 2.8, "highest": 1.8}, "thermal_pressure_at_300_K_MPa_per_K": 0.6, "zero_point_swelling_percent_of_volume": 0.75, "volume_at_300_K_Å3_per_atom": 13.99, "density_at_300_K_g_per_cm3": 2.93, "static_bulk_modulus_GPa": 120, "bulk_modulus_at_0_K_GPa": 116, "bulk_modulus_at_300_K_GPa": 116, "heat_capacity_at_constant_pressure_at_300_K_J_per_K_mol_atoms": 17.9, "specific_heat_at_300_K_J_per_g_K": 0.728, "calculated_wavevectors": [{"at": "q = (1/4, 1/4, 0)", "percent_of_zone": 25.0, "modes_as_cm-1_and_gruneisen_parameter": [[50, -3.3], [67, -0.8], [113, -3.9], [131, 0.6], [156, -2.4], [191, -1.48], [222, -0.81], [232, 0.98], [239, -0.1], [300, 0.38], [307, 0.32], [331, 0.46], [343, 1.18], [346, 2.11], [355, 1.85], [408, 1.76], [425, 1.75], [438, 1.2], [442, 1.07], [462, 1.61], [464, 1.58], [482, 1.11], [512, 1.82], [608, 1.58], [610, 1.49], [662, 1.26], [682, 1.14], [704, 1.14], [982, 0.85], [998, 0.85]]}, {"at": "q = (1/4, 3/4, 0)", "percent_of_zone": 25.0, "modes_as_cm-1_and_gruneisen_parameter": [[74, -4.3], [115, -3.2], [125, -1.1], [131, -2.1], [171, 0.23], [181, -1.63], [205, -0.95], [243, 1.16], [246, 0.56], [300, 0.77], [313, 0.35], [323, 0.64], [346, 1.08], [346, 1.11], [351, 1.87], [376, 1.64], [416, 1.13], [424, 1.95], [439, 1.02], [461, 1.7], [463, 1.57], [505, 1.48], [512, 1.82], [607, 1.46], [609, 1.5], [614, 1.38], [693, 1.13], [700, 1.16], [986, 0.82], [1038, 0.85]]}, {"at": "q = (1/4, 1/4, 1/2)", "percent_of_zone": 25.0, "modes_as_cm-1_and_gruneisen_parameter": [[89, -3.4], [89, -3.4], [123, -1.8], [123, -1.8], [191, -0.63], [191, -0.63], [243, -0.4], [243, -0.4], [280, 0.62], [280, 0.62], [309, 0.6], [309, 0.6], [355, 1.49], [355, 1.49], [386, 1.79], [386, 1.79], [406, 1.14], [406, 1.14], [449, 1.53], [449, 1.53], [526, 1.72], [526, 1.72], [552, 1.5], [552, 1.5], [637, 1.28], [637, 1.28], [689, 1.12], [689, 1.12], [975, 0.85], [975, 0.85]]}, {"at": "q = (1/4, 3/4, 1/2)", "percent_of_zone": 25.0, "modes_as_cm-1_and_gruneisen_parameter": [[110, -2.8], [110, -2.8], [143, -1.6], [143, -1.6], [207, -0.57], [207, -0.57], [232, 0.02], [232, 0.02], [275, 0.59], [275, 0.59], [305, 0.66], [305, 0.66], [353, 1.32], [353, 1.32], [378, 1.37], [378, 1.37], [391, 1.83], [391, 1.83], [460, 1.45], [460, 1.45], [528, 1.73], [528, 1.73], [553, 1.45], [553, 1.45], [646, 1.27], [646, 1.27], [667, 1.15], [667, 1.15], [989, 0.85], [989, 0.85]]}]}, "measured": ["Measured on MgVO3 (Cmmm): volume 13.88 Å³/atom (diffraction)."], "ground_state": {"method": "r²SCAN+U", "program": "dft", "energy_above_hull_meV_per_atom": 0, "magnetic_order": "antiferromagnetic", "kind_of_order_is_decided_in_this_method": false}, "notes_on_the_results": {"notes": ["As a check, a set that samples the zone more coarsely (2 special wavevectors, in supercells of up to 40 atoms) gives a mean coefficient of 1.5 × 10⁻⁶/K and a mean Grüneisen parameter of 0.25, both at 300 K. Along an axis the two sets' coefficients differ by up to 0.5 × 10⁻⁶/K. Both sets were chosen from the lattice alone, since none of the learned potentials could guide the choice.", "In the coarser set of wavevectors, the Grüneisen parameters of the groups of modes differ by up to 0.08, and their mean frequencies by up to 2%.", "Modes with a negative Grüneisen parameter, which stiffen as the crystal swells, take 3.3 × 10⁻⁶/K from the mean coefficient, which is 66% of what the rest adds. In the coarser set that share is 70%. They lie at 121 cm⁻¹ on average, with 64% of their kinetic energy on O.", "In DFT the crystal has no imaginary mode at the wavevectors that were calculated for these numbers, at the volume that it has at rest. But in the learned potential PET-OMat, which relaxes the structure in place of DFT, the crystal has an imaginary mode of 64i cm⁻¹ at rest or under a slight strain. None of the distortions that DFT tried, which a separate search in learned potentials chose and which were frozen in with nothing relaxed, lowers its energy by as much as 0.3 meV per atom. If it has a very soft mode after all, so few wavevectors miss what that adds.", "A separate calculation of its harmonic spectrum, by frozen waves, found no imaginary mode at its own wavevectors.", "The remaining notes are on the crystal's structure and ground state.", "The crystal's relaxation began in space group Cmc2_1 with 10 atoms in the primitive cell, and ended within 0.03 Å of the higher symmetry of space group Cmcm.", "The magnetic order is undecided, since the lowest states are too close to rank with confidence.", "The gap depends on the order: in r²SCAN+U and on the same k-points, another state, with a net moment of 1.0 μB per formula unit, has a gap that is 0.14 eV narrower."]}, "run_times": {"this_property": ["The learned potential PET-OMat, relaxation, and quasi-harmonic phonons in supercells (10-atom unit cell): 78 s on 4 vCPUs (AMD EPYC).", "The learned potential PET-OMat, search for soft phonons and shears in small supercells, with nothing relaxed (20-atom unit cell, 6 irreducible q-points): 28 s on 4 vCPUs (AMD EPYC).", "The learned potential PET-MAD, search for soft phonons and shears in small supercells, with nothing relaxed (20-atom unit cell, 6 irreducible q-points): 36 s on 4 vCPUs (AMD EPYC).", "r²SCAN+U single point, 416 runs (spin-polarised): from 8 s (20 atoms, 90 k-points) to 2.3 min (40 atoms, 36 k-points) on 16 vCPUs (Intel Xeon), summing to 7.0 h.", "Together these used 112 vCPU-hours."]}}